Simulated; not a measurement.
{"formula": "Al2SbAs", "space_group": "I-42d", "property": "surface energy and band edges", "of": {"face": "(1 0 1)", "terminations": ["half a plane of Al, with As at 0.52 Å beneath it as cut", "half a plane of Al, with Sb at 0.80 Å beneath it as cut"]}, "method": {"name": "r²SCAN+rVV10 on a slab, with HSE06 for the band edges that are marked so", "program": "dft", "known_error": "In our tests on ten faces, ionisation energies were on average 0.4 eV off in HSE06 and 0.8 in r²SCAN, and up to 1.1 and 1.7 too low (MgO), and seven faces' affinities 0.3 and 0.4 eV off on average, and up to 0.9 and 1.2; the surface energy is untested."}, "notes": ["The band edges are the crystal's own, and leave out the face's states in the gap, which either side may hold.", "The cut leaves half of one plane on each side, and a face that ends in a whole plane can have very different values.", "The cut breaks 5.1 Al–As (2.47 Å) and 5.1 Al–Sb (2.65 Å) bonds per nm², for the two new faces together.", "The slab's two sides differ, so its energy and stress are their means, and any pair of numbers is in the order of the terminations.", "The slab is bare and stoichiometric. A learned potential (PET-OMat) chose its cut and starting positions, from which r²SCAN+rVV10 relaxed it, with its middle held. A reconstruction may have been missed.", "The remaining notes are on the crystal's structure and ground state.", "The gap in r²SCAN+rVV10 is typically 20 to 30% too narrow, by our tests.", "With spin–orbit coupling a gap in r²SCAN+rVV10 is usually too narrow, so it needn't be nearer the real one than the gap without."], "caution": "Some of these results are doubtful; see the notes after them.", "values": {"mean_surface_energy_J_per_m2": 1.18, "ionisation_energy_eV": [5.85, 5.08], "electron_affinity_eV": [4.33, 3.56], "ionisation_energy_hse06_eV": [6.04, 5.2], "electron_affinity_hse06_eV": [4.21, 3.37], "filled_surface_states_above_valence_top_eV": 0.9, "empty_surface_states_below_conduction_bottom_eV": 0.43, "mean_tensile_surface_stress_averaged_over_directions_N_per_m": 1.1, "outer_atoms_move_out_from_slab_middle_A": [{"Al": -1.83}, {"Al": -0.89}]}, "structure": {"cell": {"a": 5.914, "c": 11.784}, "sites": [["Al", "8d", 0.2763, 0.25, 0.125], ["Sb", "4a", 0, 0, 0], ["As", "4b", 0, 0, 0.5]], "relaxed_in": "r²SCAN+rVV10", "starting_structure": "a calculated one from the Alexandria database", "slab": {"atoms": 64, "thickness_A": 21.1, "surface_cell": {"a": 5.91, "b": 13.18, "gamma": 90.0}}}, "ground_state": {"method": "r²SCAN+rVV10", "program": "dft", "energy_above_hull_meV_per_atom": 18, "magnetic_order": "none"}, "notes_on_the_results": {"notes": ["Relaxing forms new Al–Al bonds of 2.70 Å.", "It moves Al atoms by up to 2.1 Å, so the values are of a face that has rearranged, and may no longer end as it was cut.", "The slab has a gap of at most 0.2 eV, because its faces have states of their own or charge passes between them. Moments or a larger reconstruction could widen the gap and lower the energy.", "The values leave out spin–orbit coupling, which takes the crystal's gap from 1.52 to 1.38 eV, and can move both band edges.", "Another cut of this face gives 1.1 J/m², as the mean of its two sides.", "Another cut of this face gives 1.22 J/m².", "Another cut of this face, which the learned potential puts about as low or lower, wasn't calculated to the end or failed a check."]}, "run_times": {"this_property": ["The learned potential PET-OMat, first guess at the structure, which DFT may not use (8 atoms): 15 s on 4 vCPUs (Intel Xeon).", "The learned potential PET-OMat, screening and relaxations of candidate slabs, 4 runs (at most 128 atoms): from 44 s (1 face) to 3.5 min (13 faces) on 16 vCPUs (Intel Xeon), summing to 6.1 min.", "r²SCAN+rVV10 relaxation in a fixed cell, 10 runs (cell with vacuum): from 15 s (24 atoms, 9 k-points, 4 steps) to 95 s (64 atoms, 8 k-points, 8 steps) on 16 vCPUs (AMD EPYC), summing to 8.9 min.", "r²SCAN+rVV10 single point, 8 runs: from 9 s (8 atoms, 54 k-points) to 37 s (24 atoms, 9 k-points, cell with vacuum) on 4 vCPUs (AMD EPYC), summing to 2.7 min.", "r²SCAN+rVV10 single point, 20 runs: from 13 s (24 atoms, 16 k-points, cell with vacuum) to 4.5 min (64 atoms, 50 k-points, cell with vacuum) on 16 vCPUs (AMD EPYC), summing to 20 min.", "r²SCAN+rVV10 single point with band energies, 5 runs (cell with vacuum): from 38 s (40 atoms, 9 k-points, bands at 20 k-points) to 2.4 min (64 atoms, 15 k-points, bands at 22 k-points) on 16 vCPUs (AMD EPYC), summing to 8.1 min.", "r²SCAN+rVV10 single point with band energies, 2 runs (8 atoms, bands at 1 k-point): 6 s (32 k-points) and 7 s (75 k-points) on 4 vCPUs (AMD EPYC).", "HSE06 single point with band energies (8 atoms, 75 k-points, bands at 2 k-points): 28 s on 16 vCPUs (AMD EPYC).", "HSE06 single point, 5 runs (cell with vacuum): from 2.3 min (24 atoms, 4 k-points) to 88 min (48 atoms, 6 k-points) on 16 vCPUs (AMD EPYC), summing to 2.7 h.", "Together these used 56 vCPU-hours.", "These runs were for 6 cuts of its faces together."]}}